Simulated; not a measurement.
{"formula": "ZnO", "space_group": "P6_3mc", "property": "point defect", "of": {"defect": "Rh on Zn's site"}, "method": {"name": "HSE06 supercell at one k-point, with the atoms relaxed from where r²SCAN left them after a search in PBEsol, and corrected for its size, with r²SCAN's changes of energy in a larger supercell of 140 atoms", "program": "VASP 6.6.1, with our DFT code for the band gap and the permittivities, and pydefect 0.10.1 for the correction", "known_error": "Twelve levels of V to Ni in five semiconductors, none an oxide or halide, lay 0.2 eV too near the valence band on average and up to 0.75; those tests had no larger supercell, no relaxation in the hybrid and no 4d or 5d guest. This method failed a later check on impurities of many sorts, though it would have passed without the cases in Ge. It missed 11 of 52 measured levels, and we allowed at most a fifth. With each missed one put at a band edge, it was off by 17% of the gap on average, and a guess of mid-gap by 24%. That leaves out 54 more, which it hadn't settled or hadn't been run for. Of the 33 in hosts other than Ge it missed 2, and was off by 9%, against that guess's 24%."}, "notes": ["Charges from +3 to −1 were calculated, in a supercell of 72 atoms whose images lie 9.7 Å apart. There, at one mean-value k-point, away from Γ, VASP relaxed 24 defect structures with PBEsol, and then, with r²SCAN, the best at each charge that the defect held. A relaxation stops, often at its first step in the second functional, once it is predicted to gain under 4 meV more in the first or 8 meV in the second, and that gain is counted. One that runs out of steps may have up to 50 meV left. The size correction (after Kumagai and Oba) uses a static permittivity of 8.8 to 9.7 by axis.", "Where Rh has a partly filled d or f shell, its levels are less sure, since its starting structures and spins come from semilocal functionals, and a hybrid too can misplace such a shell.", "Each charge's spin was chosen at a k-point that splits degenerate levels, and in PBEsol unless another came close there, so a higher one may be the true one. Only the nearest neighbours are listed, so longer bonds may be left out.", "The remaining notes are on the crystal's structure and ground state.", "The gap of an oxide of Zn, Cd, In or tetravalent Sn in r²SCAN is often half the real one."], "caution": "Some of these results are doubtful; see the notes after them.", "values": {"host_band_gap_eV": 2.53, "stable_charges": [2, 1, 0], "transition_levels": [{"charges": "+2/+1", "above_valence_band_eV": 0.94, "below_conduction_band_eV": 1.59}, {"charges": "+1/0", "above_valence_band_eV": 1.19, "below_conduction_band_eV": 1.34}], "capture_of_a_carrier": {"charge_before": 1, "captures": "electron", "zero_phonon_line_eV": 1.34, "relaxation_energy_eV": 1.08, "mean_phonon_energy_meV": 63, "huang_rhys_factor": 17.1, "classical_barrier_to_nonradiative_capture_eV": 0.02, "emission_peak_if_radiative_eV": null, "emission_width_at_300_K_eV": null}}, "structure": {"cell": {"a": 3.235, "c": 5.212}, "sites": [["Zn", "2b", "1/3", "2/3", 0], ["O", "2b", "1/3", "2/3", 0.3795]], "relaxed_in": "r²SCAN", "starting_structure": "a measured one from the Crystallography Open Database"}, "ground_state": {"method": "r²SCAN", "program": "our DFT code", "energy_above_hull_meV_per_atom": 0, "magnetic_order": "none"}, "notes_on_the_results": {"notes": ["VASP then relaxed the perfect cell and five of the defect's structures in HSE06, on the same lattice. The perfect cell's atoms hardly moved. The valence-band top is the perfect cell's highest level, moved by r²SCAN's step from its k-point to the true top, and the gap of 2.5 eV is HSE06's by our DFT code.", "With r²SCAN, VASP also relaxed the states that are stable or nearly so in a larger supercell, of 140 atoms whose images lie 12.4 Å apart, and corrected them likewise. That changed their energies by −0.27 eV at +3, −0.12 eV at +2, +0.01 eV at +1 and −0.01 eV at 0. HSE06 wasn't run in that cell, and its energies at those charges are given the same changes. A still larger cell might move a level by up to as much again, either way.", "As the Fermi level rises through the gap, the defect's charge goes from +2 to +1, then 0. (+2/+1) lies 0.94 eV above the valence-band top and 1.59 eV below the conduction-band bottom. (+1/0) lies 1.19 eV above the valence-band top and 1.34 eV below the conduction-band bottom. No negative state was found to be stable in the gap.", "Counting from the valence-band top, the study from r²SCAN's energies, in the same gap, has (+3/+2) at 0.25 eV; (+2/+1) at 1.12 eV; (+1/0) at 1.41 eV.", "At a charge of +1, with two unpaired electrons and 76% of the atoms' spin on one Rh, it has 4 O at 1.95 to 2.10 Å, where Zn had 4 O at 1.97 Å, and lies 0.3 Å off the site. At a charge of 0, with three unpaired electrons and 81% of the atoms' spin on one Rh, it has 4 O at 2.11 Å, where Zn had 4 O at 1.97 Å. At a charge of +2, with one unpaired electron and 66% of the atoms' spin on one Rh, it has 5 O at 1.90 to 2.06 Å, where Zn had 4 O at 1.97 Å, and lies 0.3 Å off the site, and one O atom has moved 0.9 Å towards the defect's site.", "The defect's own relaxation in HSE06 gained 0.14 eV at +3, 0.06 eV at +2, 0.05 eV at +1, 0.03 eV at 0 and 0.08 eV at −1.", "At a charge of +1 the defect can capture an electron from the conduction-band bottom, which frees 1.34 eV. The atoms then move, by 3.7 amu^½ Å in mass-weighted distance, and give 1.08 eV to phonons, so the emission peaks at 0.27 eV. Of that relaxation, 0.25 eV is the correction for the cell's size, mostly for the ions' polarisation beyond it. The motion and its forces are only those within the cell. By the forces that set off that motion, the phonons' mean energy is 63 meV, and so the Huang–Rhys factor is 17. That makes the band 0.61 eV wide at half its height in the cold, and 0.67 eV at 300 K. The two states' parabolas cross 0.02 eV up, which is the classical barrier to capture without light. Any error in HSE06's gap passes into these energies. Stiff modes rule the phonons' mean energy, so the Huang–Rhys factor is a lower bound. This isn't the light of a transition within Rh's own d or f shells, which wasn't calculated. By these energies so much of what the capture frees goes to phonons that it would hardly give light, so its peak and width are only for information. In our one test, HSE06 put the emission of C in GaN 0.6 eV too low.", "HSE06 often makes so wide a gap too narrow, by a few tenths of an eV or, in the widest, by over 2 eV, so levels may lie further from one edge or both than is given, and one just inside the true gap may be missed.", "The functionals r²SCAN, HSE06 and DD-RSH-CAM agree that this defect can turn positive (a donor level), but not on its charges: in r²SCAN and DD-RSH-CAM it is stable at a charge of +3, +2, +1 and 0; in HSE06 at +2, +1 and 0. A level counts here however deep it is, and needn't dope the crystal. Of the levels that can be compared, (+1/0) differs most: r²SCAN, HSE06 and DD-RSH-CAM put it 56%, 47% and 44% of the way up their gaps, and differ by 12% of the gap. These results aren't independent: each hybrid starts from r²SCAN's structures and spins and tries no other charge, and r²SCAN takes HSE06's band edges.", "Across a series of dopants on Zn's site in this crystal, r²SCAN and HSE06 mostly agree on the trend of the levels that both give as values. Among 14 dopants, 63 pairs of those levels have the same charges and lie at least 5% of the gap apart in some functional, and both put 62 of these pairs in the same order. That leaves out any level that one of them doesn't settle, on which they may agree less. On whether a dopant can turn positive, negative, both or neither anywhere in the gap, they agree for 13 of the 13 whose stable charges both give. DD-RSH-CAM has too few of those levels to be compared."]}, "run_times": {"this_property": ["Our DFT code, r²SCAN single point (4 atoms, 245 k-points): 4 s on 4 vCPUs (Intel Xeon Platinum 8488C).", "Our DFT code, HSE06 single point with band energies (4 atoms, 405 k-points, bands at 1 k-point): 16 s on 16 vCPUs (AMD EPYC).", "Our DFT code, r²SCAN single point with band energies (4 atoms, 486 k-points, bands at 4 k-points): 6 s on 4 vCPUs (Intel Xeon Platinum 8488C).", "Our DFT code, r²SCAN DFPT Γ-point phonons, permittivity and Born charges with their ground state (4 atoms, 600 k-points, further k-points of its own for the field's response): 44 s on 4 vCPUs (Intel Xeon).", "pydefect, finite-size charge corrections, 33 runs: 2 to 4 s each on 4 vCPUs (AMD EPYC), summing to 90 s.", "Its runs, timed or not, include those on the perfect crystal, and the semilocal search for the defect's structures."]}}